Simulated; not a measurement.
{"formula": "Sc3Ta2WC6", "space_group": "C2/m", "property": "Bader charges", "method": {"name": "r²SCAN, with Bader's analysis of the density", "program": "our DFT code", "known_error": "In our tests on over 100 crystals, our DFT code's and VASP's mean charges of an element differed by 0.01 e in the median, and by about 0.3 e at most, in perchlorates, where our DFT code's match a calculation with all the electrons."}, "notes": ["A Bader charge is not an oxidation state: in a salt it's usually smaller, and in an alloy it also counts how the atoms share the space.", "Our own script averages the atoms' charges, and gives any maximum of the density on a bond between two like atoms of a non-metal or metalloid to those atoms.", "Electrons between the atoms, as in an electride, count as an atom's unless the density has a maximum there.", "The values leave out spin–orbit coupling."], "structure": {"cell": {"a": 5.488, "b": 9.504, "c": 5.589, "beta": 109.1}, "sites": [["Sc", "2a", 0, 0, 0], ["Sc", "4g", 0, 0.3331, 0], ["Ta", "4h", 0, 0.1665, 0.5], ["W", "2d", 0, 0.5, 0.5], ["C", "4i", 0.248, 0, 0.7328], ["C", "8j", 0.2424, 0.3351, 0.7326]], "relaxed_in": "r²SCAN", "starting_structure": "a calculated one from the Alexandria database"}, "values": {"mean_charges_e": {"Sc": 1.72, "Ta": 2.1, "W": 1.86, "C": -1.87}, "mean_basin_volumes_Å3": {"Sc": 8.9, "Ta": 10.7, "W": 11.5, "C": 13.0}}, "ground_state": {"method": "r²SCAN", "program": "our DFT code", "energy_above_hull_meV_per_atom": 0, "magnetic_order": "none"}, "run_times": {"this_property": ["Our DFT code, r²SCAN single point with Bader charges (12 atoms, 9×9×9 k-mesh): 16 s on 16 vCPUs (AMD EPYC)."]}}